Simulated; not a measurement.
{"formula": "Fr2MoCl6", "space_group": "Fm-3m", "property": "orbital make-up of the electronic states", "method": {"name": "r²SCAN+U+rVV10 (U = 2.7 eV on Mo), with Löwdin's projections of the states", "program": "our DFT code", "known_error": "In our tests on eleven compounds of Cr to Ni, VASP's U, which acts on other orbitals than our DFT code's, gave the d states 1 to 9 points more of the valence edge, in one made the lowest empty state another band's, and moved the d states' centre up by up to 0.4 eV and the anion's p down by up to 0.6 in the five where those were compared, while another choice of orbitals often changes a share by 10 to 60% of itself."}, "notes": ["Our DFT code projects the states on free atoms' orbitals, made orthogonal by Löwdin's method, and our own script averages over energy, so counts and shares are approximate.", "A shell's centre is the mean energy of the middle 80% of its filled states, over all its element's atoms, and its marks are the means around their 10% and 90% points. Its count includes its share of the bonds, so a formally empty shell has one too.", "Energies are from the valence-band top, and states are counted down to −17 eV. A shell may have gaps between its marks, so its centre is a mean and needn't be a level. Weight in a distant band can pull a mark far out, and the centre too.", "The U lowers the filled states of the shell that it acts on and raises the empty ones, so these figures depend on its size.", "The shares of the highest filled and the lowest empty state are means over any states that are degenerate with them. Those within 0.3 eV can differ, since a flatter band nearby can outweigh that state.", "The rest of the states lies in shells that aren't named, such as most elements' outer s, or in no orbital, as between the atoms. Most metals' empty p shells aren't projected on, so their neighbours' counts and shares take in part of that weight.", "The values leave out spin–orbit coupling.", "The remaining notes are on the crystal's structure and ground state.", "Nearly all the compounds of Fr from which the hull is built are copies of like elements' compounds, so a missing competing phase is likelier than usual.", "r²SCAN+U+rVV10 can choose the wrong magnetic order, or give one to a crystal that really has none."], "caution": "The crystal's structure or ground state is in some doubt; see the notes after the results.", "values": {"filled_shells": {"Mo 4d": {"electrons_per_atom": 4.4, "centre_eV": null, "lower_mark_eV": null, "upper_mark_eV": -0.2}, "Cl 3p": {"electrons_per_atom": 5.5, "centre_eV": -1.94, "lower_mark_eV": -3.8, "upper_mark_eV": -0.8}}, "shares_within_0.3_eV_of_the_valence_band_top_percent": {"Cl 3p": 58, "Mo 4d": 38, "the rest": 4}, "shares_within_0.3_eV_of_the_conduction_band_bottom_percent": {"Mo 4d": 69, "Cl 3p": 28, "the rest": 3}, "shares_of_the_highest_filled_state_percent": {"Cl 3p": 60, "Mo 4d": 38, "the rest": 2}, "shares_of_the_lowest_empty_state_percent": {"Mo 4d": 71, "Cl 3p": 23, "the rest": 5}, "other_spins_edge_below_the_valence_band_top_eV": 0.67, "other_spins_edge_above_the_conduction_band_bottom_eV": 1.19, "top_and_bottom_have_opposite_spins": false}, "structure": {"cell": {"a": 10.351}, "sites": [["Fr", "8c", 0.25, 0.25, 0.25], ["Mo", "4a", 0, 0, 0], ["Cl", "24e", 0.2323, 0, 0]], "relaxed_in": "r²SCAN+U+rVV10 (U = 2.7 eV on Mo)", "starting_structure": "a guess, made by putting other elements into another crystal's structure, with its cell estimated from like compounds, by learned potentials and a fit to DFT's volumes"}, "ground_state": {"method": "r²SCAN+U+rVV10", "program": "our DFT code", "energy_above_hull_meV_per_atom": 0, "magnetic_order": "ferromagnetic", "kind_of_order_is_decided_in_this_method": false}, "notes_on_the_results": {"notes": ["Part of Mo 4d lies far down, among the s bands, which pull its lower mark down to −7.9 eV, and can pull its centre too, which comes out at −3.19 eV, so neither is given as a value.", "The remaining notes are on the crystal's structure and ground state.", "The magnetic order is undecided, since the lowest states are too close to rank with confidence. The spins lie 7.3 Å or more apart and hardly couple, so they would be paramagnetic at all but the lowest temperatures.", "The gap depends on the order: in r²SCAN+U+rVV10 and on the same k-points, another state, with opposed spins and no net moment, has a gap that is 0.11 eV wider.", "The electrons with a U may settle in several states, and this is the lowest that a search found in this cell.", "The gap in r²SCAN+U+rVV10 may be too narrow, but a U on Mo or W can also open a gap in a crystal that is really a metal."]}, "run_times": {"this_property": ["Our DFT code, r²SCAN+U+rVV10 single point with density of states (9 atoms, 5×5×5 k-mesh, 10×10×10 k-mesh for the density of states, spin-polarised): 48 s on 16 vCPUs (Intel Xeon)."]}}